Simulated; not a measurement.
{"formula": "Cs2PuO2Br4", "space_group": "P2_1/c", "property": "magnetic ground state among collinear orders", "method": {"name": "r²SCAN+rVV10", "program": "dft", "known_error": "On compounds of Ce, Yb and the actinides in our tests, it told rightly whether a magnet has a net moment or is an antiferromagnet in 29 of 41, and gave moments to 30 of 43 that have no magnetic order."}, "notes": ["The moments are spins alone, and a site's is that within a sphere whose radius is about 0.4 of its atom's shortest bond.", "The values with spin–orbit coupling rest on a further run, with no atom moved and the spins started along c. All the others leave it out. A small change in an actinide's spin doesn't show that the coupling matters little.", "A partly filled 5f shell has several states in r²SCAN, and a calculation can end in one that is up to 0.1 eV per atom above the lowest, with another gap and another ranking of the magnetic orders.", "The moments on plutonium are the spins alone, without the orbital moment, which opposes the spin and is usually as large or larger. The real moments on plutonium, and their order, may be quite different, or they may vanish.", "r²SCAN puts the filled 5f levels of plutonium too high and the empty ones too low, so the real gap may be much wider than r²SCAN's, as it was by 1.5 to 2 eV in our tests of three dioxides."], "caution": "Some of these results are doubtful; see the notes after them.", "values": {"magnetic_order": "ferromagnetic", "kind_of_order_is_decided_in_this_method": false, "net_moment_μB_per_formula_unit": 2.0, "magnetisation_T": 0.08, "site_moments_μB": {"Pu": 1.64, "O": -0.1}, "with_spin_orbit": {"sizes_of_spin_moments_μB": {"Pu": 1.5}, "net_spin_moment_μB_per_formula_unit": 1.87}, "without_it_on_the_same_k_points": {"sizes_of_spin_moments_μB": {"Pu": 1.64}, "net_spin_moment_μB_per_formula_unit": 2.0}, "list_of_orders": [{"order": "spins opposed in none of the Pu–Pu pairs at 6.31 Å and half at 6.92 Å", "energy_meV_per_magnetic_atom": -2.4}, {"order": "spins opposed in none of the Pu–Pu pairs at 6.31 Å and all at 6.92 Å", "energy_meV_per_magnetic_atom": -1.3}, {"order": "spins opposed in all of the Pu–Pu pairs at 6.31 Å and none at 6.92 Å", "energy_meV_per_magnetic_atom": -1.1}, {"order": "spins opposed in all of the Pu–Pu pairs at 6.31 Å and all at 6.92 Å", "energy_meV_per_magnetic_atom": -1.0}, {"order": "parallel spins", "energy_meV_per_magnetic_atom": 0}]}, "structure": {"cell": {"a": 6.307, "b": 9.667, "c": 9.916, "beta": 104.5}, "sites": [["Cs", "4e", 0.3213, 0.1153, 0.6597], ["Pu", "2a", 0, 0, 0], ["O", "4e", 0.2063, 0.1021, 0.9627], ["Br", "4e", 0.1588, 0.0622, 0.2841], ["Br", "4e", 0.2619, 0.7389, 0.5285]], "relaxed_in": "r²SCAN+rVV10", "starting_structure": "a guess, made by putting other elements into another crystal's structure, and relaxing or resizing it with learned potentials"}, "ground_state": {"method": "r²SCAN+rVV10", "program": "dft", "energy_above_hull_meV_per_atom": 65}, "notes_on_the_results": {"notes": ["By their coarse meshes of k-points, the list's energies can be several meV off.", "The magnetic order is undecided, since the lowest states are too close to rank with confidence. One of them has opposed spins and no net moment, and the values are for another.", "This is the lowest state found from seven collinear starts. The list's distances and energies, per Pu, are from rougher runs with fewer k-points, on the structure relaxed from parallel spins. With the full k-points, and relaxed only where that promised a gain, the best other state lies within 0.1 meV per Pu of it. The list leaves out further states, from −0.9 up."]}}